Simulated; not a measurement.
{"formula": "AgCrF5", "space_group": "C2/m", "property": "infrared spectrum", "method": {"name": "r²SCAN+U (U = 1 eV on Cr), from the harmonic vibrations at Γ and the Born charges, with those charges from Berry phases, and with the electronic permittivity in HSE06", "program": "dft", "known_error": "In our tests of r²SCAN on 200 measured infrared and Raman lines of 41 crystals, half of the frequencies were within 1.6% and nine in ten within 7%, soft ones worst, but no intensity was compared with a measurement; none of those tests was on a magnet."}, "notes": ["In our tests HSE06's electronic permittivity was 5% below the measured one in MnO, and 7 to 25% below PBEsol+U's in four oxides.", "By symmetry, the optical modes are 3Ag + 3Bg, seen in Raman spectra alone; and 4Au + 8Bu, seen in infrared spectra alone.", "Only a few kinds of bond are examined in naming a mode's motion, so it may also stretch others.", "The lines are at their harmonic, transverse frequencies, and a negative one is imaginary. Stability away from Γ wasn't calculated. Intensities are areas, averaged over directions and for a mole of the formula as it's written. A relative one has the largest as 100, and is null where symmetry forbids the line. Brackets give the direction of the field that is absorbed. Only the main shares of the kinetic energy are given.", "The remaining notes are on the crystal's structure and ground state.", "r²SCAN+U can choose the wrong magnetic order, or give one to a crystal that really has none."], "caution": "Some of these results are doubtful; see the notes after them.", "values": {"infrared_active_lines": 12, "strongest_line_cm-1": null, "as_calculated_for_the_unstable_structure": {"strongest_line_cm-1": 540, "its_intensity_km_per_mol": 1190, "total_intensity_km_per_mol": 2569, "highest_polar_longitudinal_frequency_cm-1": 714, "lines": [{"frequency_cm-1": -56, "symmetry": "Bg", "relative_intensity": null, "raman_active": true, "kinetic_energy": "F 100%"}, {"frequency_cm-1": 97, "symmetry": "Bu (⊥ b)", "relative_intensity": 2, "raman_active": false, "kinetic_energy": "Ag 53%, F 34%"}, {"frequency_cm-1": 132, "symmetry": "Bg", "relative_intensity": null, "raman_active": true, "kinetic_energy": "F 100%"}, {"frequency_cm-1": 154, "symmetry": "Bu (⊥ b)", "relative_intensity": 7, "raman_active": false, "kinetic_energy": "F 61%, Ag 35%"}, {"frequency_cm-1": 169, "symmetry": "Bu (⊥ b)", "relative_intensity": 0, "raman_active": false, "kinetic_energy": "F 98%"}, {"frequency_cm-1": 188, "symmetry": "Au (∥ b)", "relative_intensity": 2, "raman_active": false, "kinetic_energy": "F 95%"}, {"frequency_cm-1": 210, "symmetry": "Au (∥ b)", "relative_intensity": 4, "raman_active": false, "kinetic_energy": "F 68%, Ag 31%"}, {"frequency_cm-1": 213, "symmetry": "Bu (⊥ b)", "relative_intensity": 2, "raman_active": false, "kinetic_energy": "F 60%, Cr 33%"}, {"frequency_cm-1": 229, "symmetry": "Bg", "relative_intensity": null, "raman_active": true, "kinetic_energy": "F 100%"}, {"frequency_cm-1": 272, "symmetry": "Ag", "relative_intensity": null, "raman_active": true, "kinetic_energy": "F 100%"}, {"frequency_cm-1": 276, "symmetry": "Bu (⊥ b)", "relative_intensity": 0, "raman_active": false, "kinetic_energy": "F 66%, Cr 30%"}, {"frequency_cm-1": 341, "symmetry": "Au (∥ b)", "relative_intensity": 0, "raman_active": false, "kinetic_energy": "Cr 54%, F 25%, Ag 21%"}, {"frequency_cm-1": 382, "symmetry": "Bu (⊥ b)", "relative_intensity": 12, "raman_active": false, "kinetic_energy": "F 68%, Cr 17%, Ag 15%"}, {"frequency_cm-1": 448, "symmetry": "Ag", "relative_intensity": null, "raman_active": true, "kinetic_energy": "F 100%", "motion": "stretches Cr–F"}, {"frequency_cm-1": 504, "symmetry": "Bu (⊥ b)", "relative_intensity": 44, "raman_active": false, "kinetic_energy": "F 61%, Cr 39%", "motion": "stretches Cr–F"}, {"frequency_cm-1": 527, "symmetry": "Ag", "relative_intensity": null, "raman_active": true, "kinetic_energy": "F 100%", "motion": "stretches Cr–F"}, {"frequency_cm-1": 537, "symmetry": "Bu (⊥ b)", "relative_intensity": 40, "raman_active": false, "kinetic_energy": "F 78%, Cr 22%", "motion": "stretches Cr–F"}, {"frequency_cm-1": 540, "symmetry": "Au (∥ b)", "relative_intensity": 100, "raman_active": false, "kinetic_energy": "F 74%, Cr 24%", "motion": "stretches Cr–F"}]}}, "structure": {"cell": {"a": 7.259, "b": 7.937, "c": 3.828, "beta": 116.25}, "sites": [["Ag", "2a", 0, 0, 0], ["Cr", "2b", 0, 0.5, 0], ["F", "2d", 0, 0.5, 0.5], ["F", "4g", 0, 0.2621, 0], ["F", "4i", 0.2088, 0, 0.7475]], "relaxed_in": "r²SCAN+U (U = 1 eV on Cr)", "starting_structure": "a calculated one from the Alexandria database"}, "ground_state": {"method": "r²SCAN+U", "program": "dft", "energy_above_hull_meV_per_atom": 33, "magnetic_order": "antiferromagnetic"}, "notes_on_the_results": {"notes": ["No line or strength counts as a value, since the structure is unstable.", "The Born charges, as means over directions and each element's atoms, are 2.45 for Ag, 3.43 for Cr and −1.18 for F. A line's dipole needn't follow from the mean Born charges, since their principal values run from 1.53 to 3.08 for Ag, from 2.39 to 4.41 for Cr and from −2.80 to −0.49 for F.", "An imaginary frequency means that in r²SCAN+U the crystal would distort along that vibration. Moving the atoms along the vibration at 56i cm⁻¹ would lower the space group to P-1.", "The remaining notes are on the crystal's structure and ground state.", "The crystal's relaxation began in space group Immm with 7 atoms in the primitive cell, and didn't keep that symmetry.", "The crystal has moments on Ag, which has no U, and in our tests on such compounds the gap in r²SCAN+U was typically a third of HSE06's."]}, "run_times": {"this_property": ["r²SCAN+U finite-difference Γ-point phonons with their ground state (14 atoms, 200 k-points, spin-polarised): 4.1 min on 16 vCPUs (AMD EPYC).", "r²SCAN+U single point with Berry-phase polarisation, 15 runs (14 atoms, 245 k-points, spin-polarised): 12 to 42 s each on 16 vCPUs (AMD EPYC), summing to 7.5 min.", "HSE06 single point (14 atoms, 45 k-points, spin-polarised): 2.9 min on 16 vCPUs (AMD EPYC).", "HSE06 DFPT permittivity and Born charges with their ground state (14 atoms, 45 k-points, further k-points of its own for the field's response, spin-polarised): 5.5 min on 32 vCPUs (AMD EPYC).", "Together these used 6.8 vCPU-hours."]}}